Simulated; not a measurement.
{"formula": "TlHgGaF6", "space_group": "P312", "property": "point defect", "of": {"defect": "Hg vacancy"}, "method": {"name": "r²SCAN supercell at one k-point, searched from several starting structures in PBEsol, corrected for its size, and set against HSE06's band edges", "program": "VASP 6.6.1, with our DFT code for the band edges and the permittivity, and pydefect 0.10.1 for the correction"}, "notes": ["Charges from +2 to −2 were calculated, in a supercell of 54 atoms whose images lie 9.9 Å apart. There, at one mean-value k-point, away from Γ, VASP relaxed 16 defect structures with PBEsol, and then, with r²SCAN, the best at each charge that the defect held. A relaxation stops, often at its first step in the second functional, once it is predicted to gain under 4 meV more in the first or 8 meV in the second, and that gain is counted. One that runs out of steps may have up to 50 meV left. The size correction (after Kumagai and Oba) uses a static permittivity of 8.3 to 15.1 by axis.", "The band edges are HSE06's, by our DFT code, 3.9 eV apart. Aligned by the mean electrostatic potential, HSE06's valence-band top lies 0.43 eV below r²SCAN's, and its conduction-band bottom 0.48 eV above r²SCAN's, whose gap is 2.99 eV with the supercell's settings. These values leave out spin–orbit coupling, which narrows the ground state's gap by 0.03 eV. Unless it is said below, a deep level stays put while those edges move, so its depth changes by that edge's shift.", "The remaining notes are on the crystal's structure and ground state.", "Without spin–orbit coupling, the gap in r²SCAN of a halide of Tl or Pb is typically about 10% too narrow."], "caution": "Some of these results are doubtful; see the notes after them.", "values": {"stable_charges": null, "transition_levels": null, "formation_energy_with_fermi_level_at_valence_band_top_eV": null, "formation_energy_with_fermi_level_in_mid_gap_eV": null}, "structure": {"cell": {"a": 5.726, "c": 5.65}, "sites": [["Tl", "1a", 0, 0, 0], ["Hg", "1d", "1/3", "2/3", 0.5], ["Ga", "1f", "2/3", "1/3", 0.5], ["F", "6l", 0.4016, 0.0525, 0.6914]], "relaxed_in": "r²SCAN", "starting_structure": "a calculated one from the Alexandria database"}, "ground_state": {"method": "r²SCAN", "program": "our DFT code", "energy_above_hull_meV_per_atom": 36, "magnetic_order": "none"}, "notes_on_the_results": {"notes": ["The defect's levels aren't settled, since at a charge of +2 and 0 the whole cell rearranged. Started from the same rearrangement, the perfect supercell gains nothing that matters in PBEsol, so the rearrangement is the defect's own, and reaches too far for this cell.", "The study goes on without counting those runs of the defect, so none of the numbers below is settled. That leaves no calculated state at a charge of +2, though one there may be stable. It may lie far lower, so any formation energy below may be far too high, and any charge beyond those that were calculated is a guess. As the Fermi level rises through the gap, the defect's charge goes from 0 to −1, then −2. (0/−1) isn't settled: at a charge of 0, a state that holds its hole may be missing. (−1/−2) lies 2.28 eV above the valence-band top and 1.61 eV below the conduction-band bottom: its hole traps itself on a pair of F that were 2.76 Å apart. That comes from the closed shell's own orbital, counted from the band edge, which avoids the self-interaction that spreads such a carrier. This level moves with that edge, so HSE06's shift is no part of its depth. It isn't known whether the defect can turn positive.", "At a charge of −2, its 6 nearest F (at first 2.31 Å away) move about 0.15 Å outwards. At a charge of −1 the defect has the trapped hole. It is shared by two F, which close from 2.76 to 2.05 Å and hold 48% of its orbital each. Farther out, six F at 3.56 to 5.63 Å move most, by 0.88 to 1.14 Å.", "Formation energy, not settled: 1.03 eV with the Fermi level in mid-gap (2.79 eV or less at the valence-band top and −2.53 eV at the conduction-band bottom), under the conditions of growth that favour the defect most, with a chemical potential, counted from the element at 0 K, of −1.00 eV for Hg, in equilibrium with solid HgF₂ from the Materials Project, solid TlGaF₄ (structure by analogy), solid GaF₃ from the Materials Project and solid Tl₂F₅ (structure by analogy). Under the conditions that favour it least, it costs 0.41 eV more. Where the energy is below zero, the defect would form until it had moved the Fermi level. These energies put the crystal 36 meV per atom above its competing phases of other formulas, so it is taken as level with them, which narrows the chemical potentials' range or fixes them.", "At a charge of −1 the defect can capture an electron from the conduction-band bottom, which frees 1.61 eV. Its luminescence isn't settled, since its levels aren't, so these numbers are only for information. The atoms then move, by 18.6 amu^½ Å in mass-weighted distance, and give 1.69 eV to phonons, which is more than that, so it gives off no light. Of that relaxation, 0.27 eV is the correction for the cell's size, mostly for the ions' polarisation beyond it. The motion and its forces are only those within the cell. By the forces that set off that motion, the phonons' mean energy is 50 meV, and so the Huang–Rhys factor is 34. The two states' parabolas cross 0.00 eV up, which is the classical barrier to capture without light. Any error in HSE06's gap passes into these energies.", "At a charge of +2 and 0 at least one starting structure didn't settle, or rearranged the whole cell, and is left out. At a charge of 0 or above, the vacancy's holes can bond the anions around it in many ways. So further starting structures brought those anions together, or moved one towards the empty site. The most promising new structures, if any, were also relaxed in r²SCAN, and count where it finds them clearly lower. A still lower one isn't ruled out.", "These further numbers aren't settled. States at a charge of +2 and 0 aren't counted, since the whole cell rearranged. If they are counted, then by r²SCAN's own states, at +2, +1, 0, −1 and −2, without the trapped one, (+2/0) lies 1.16 eV above the valence-band top, (0/−2) lies 1.82 eV above the valence-band top and the metastable (0/−1) lies 1.03 eV below the conduction-band bottom. A carrier in a wide orbital is counted from its band edge there, and moves with it from r²SCAN to HSE06. The energy of so spread a hole depends on the cell. At its one k-point, the perfect crystal's highest filled level lies 0.11 eV below the valence-band top."], "on_the_method": {"known_error": "This sort of defect wasn't checked systematically, but donors' levels deeper than 0.1 eV were 0.4 eV from measured ones on average, and anion vacancies' 0.6 eV; formation energies were 0.5 eV off for Schottky and Frenkel pairs, nearly all in halides, and a like calculation of neutral oxygen vacancies was 0.8 eV off."}}, "run_times": {"this_property": ["Our DFT code, r²SCAN single point (9 atoms, 7×7×7 k-mesh): 8 s on 4 vCPUs (AMD EPYC).", "Our DFT code, HSE06 single point with band energies (9 atoms, 4×4×4 k-mesh, bands at 1 k-point): 15 s on 16 vCPUs (AMD EPYC).", "Our DFT code, r²SCAN single point with band energies (9 atoms, 5×5×5 k-mesh, bands at 4 k-points): 5 s on 4 vCPUs (AMD EPYC).", "Our DFT code, r²SCAN DFPT Γ-point phonons, permittivity and Born charges with their ground state (9 atoms, 4×4×4 k-mesh, further k-points of its own for the field's response): 11 s on 16 vCPUs (AMD EPYC).", "pydefect, finite-size charge corrections, 23 runs: 1 to 8 s each on 4 vCPUs, summing to 69 s.", "Its runs, timed or not, include those on the perfect crystal, and any on an element, but not those behind its hull of competing phases."]}}